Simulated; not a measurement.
{"formula": "TiV6Mo5", "space_group": "Cmmm", "property": "relaxed structure and formation energy", "method": {"name": "r²SCAN", "program": "dft", "known_error": "On magnetic metals in our tests, it missed measured formation enthalpies by 0.08 eV per atom and volumes by 2% on average. Its competing phases and elements may have used any of our builds. Put on one zero, their energies agreed within 0.13 meV per atom in nine of ten, but about one magnetic run in fifty ended in another state."}, "notes": ["A learned potential took the relaxation's first steps, and DFT finished it. No distortion of lower symmetry was looked for, except any that an order of spins or orbitals brings, so the crystal may be unstable against one.", "The hull is built from a list of measured and predicted phases of these elements, in the same method. Most of those were relaxed by a learned potential and then loosely by DFT, which in a few left the potential's cell as it was.", "In our tests the cohesive energies of 22 transition metals missed by 0.4 eV per atom on average, and a compound carries its elements' errors in proportion.", "The states at the Fermi level are averaged over about 0.1 eV.", "A label such as V1 counts that element's sites, in the structure's order.", "The formation energy is relative to ω-Ti (lower in r²SCAN than its usual form), bcc V and bcc Mo.", "Our list of phases has no other structure of this formula, so none was compared."], "caution": "Some of these results are doubtful; see the notes after them.", "structure": {"cell": {"a": 4.329, "b": 13.03, "c": 6.132}, "sites": [["Ti", "2a", 0, 0, 0], ["V", "4l", 0, 0.5, 0.2561], ["V", "8n", 0, 0.1692, 0.2526], ["Mo", "2d", 0, 0, 0.5], ["Mo", "4i", 0, 0.3358, 0], ["Mo", "4j", 0, 0.3331, 0.5]], "relaxed_in": "r²SCAN", "before_relaxation": {"source": "a calculated one from the Alexandria database", "space_group": "Cmmm", "cell": {"a": 4.361, "b": 13.061, "c": 6.154}, "sites": [["Ti", "2a", 0, 0, 0], ["V", "4l", 0, 0.5, 0.2549], ["V", "8n", 0, 0.1689, 0.2522], ["Mo", "2d", 0, 0, 0.5], ["Mo", "4i", 0, 0.3359, 0], ["Mo", "4j", 0, 0.3332, 0.5]]}}, "values": {"formation_energy_eV_per_atom": -0.097, "energy_above_hull_meV_per_atom": 24, "cohesive_energy_eV_per_atom": 5.17, "band_gap_eV": 0.0, "states_at_fermi_level_per_eV_per_atom": 0.89, "unenhanced_sommerfeld_coefficient_mJ_per_K2_per_mol_of_atoms": 2.09, "density_g_per_cm3": 8.0, "volume_Å3_per_atom": 14.41, "magnetic_order": "ferromagnetic", "kind_of_order_is_decided_in_this_method": false, "net_moment_μB_per_formula_unit": 1.56, "dimensions_of_bonding": 3, "is_polar": false, "nearest_neighbours_Å": {"V–Mo": 2.62, "Ti–V": 2.67}, "neighbours": {"Ti": "8 V (4 at 2.67 and 4 at 2.69 Å) and 6 Mo (4 at 3.04 and 2 at 3.07 Å)", "V1": "6 Mo (2 at 2.63, 2 at 2.64 and 2 at 2.65 Å), 2 Ti at 2.67 Å and 6 V (1 at 2.99, 4 at 3.09 and 1 at 3.14 Å)", "V2": "7 Mo at 2.62 to 2.68 Å, 1 Ti at 2.69 Å and 6 V at 3.02 to 3.10 Å", "Mo1": "8 V (4 at 2.63 and 4 at 2.68 Å), 2 Ti at 3.07 Å and 4 Mo at 3.07 Å", "Mo2": "8 V (2 at 2.65, 4 at 2.66 and 2 at 2.67 Å), 2 Ti at 3.04 Å and 4 Mo (2 at 3.07 and 2 at 3.11 Å)", "Mo3": "8 V (2 at 2.62 and 6 at 2.64 Å) and 6 Mo (2 at 3.06 and 4 at 3.07 Å)"}, "lowest_mixture_of_other_formulas": [{"formula": "V3Mo2", "space_group": "R-3m", "share_of_atoms": 0.833, "formation_energy_eV_per_atom": -0.121, "structure_is_by_analogy": true}, {"formula": "Ti3Mo2", "space_group": "R-3m", "share_of_atoms": 0.104, "formation_energy_eV_per_atom": -0.101, "structure_is_by_analogy": true}, {"formula": "TiMo2", "space_group": "I4/mmm", "share_of_atoms": 0.062, "formation_energy_eV_per_atom": -0.147, "structure_is_from": "OQMD"}], "energy_above_that_mixture_meV_per_atom": 24}, "notes_on_the_results": {"notes": ["The relaxed crystal is itself among the listed phases, one from Alexandria.", "The magnetic order is undecided, since the lowest states are too close to rank with confidence. DFT often gives a metal weak moments that the real one lacks, so this one's may not be real."]}, "run_times": {"relaxation_and_ground_state": ["The learned potential PET-OMat, first guess at the structure, which DFT may not use (12 atoms): 13 s on 4 vCPUs (AMD EPYC).", "r²SCAN single point, 13 runs: from 13 s (12 atoms, 192 k-points, spin-polarised, light settings) to 70 s (24 atoms, 96 k-points, spin-polarised, light settings) on 4 vCPUs, summing to 9.1 min.", "r²SCAN single point, 6 runs: from 8 s (12 atoms, 540 k-points) to 23 s (24 atoms, 270 k-points, spin-polarised) on 16 vCPUs (AMD EPYC), summing to 88 s.", "r²SCAN relaxation, 2 runs (12 atoms, spin-polarised): 51 s (216 k-points, 6 steps) and 80 s (540 k-points, 4 steps) on 4 vCPUs (AMD EPYC 9R45).", "r²SCAN relaxation, 2 runs (5 steps): 4 s (12 atoms, 540 k-points) and 5 s (24 atoms, 270 k-points, spin-polarised) on one H100 GPU.", "r²SCAN single point, 22 runs (spin-polarised, light settings): from 58 s to 42 min (both of those: 12 atoms, 192 k-points) on 4 vCPUs, summing to 2.3 h.", "r²SCAN single point with band energies (12 atoms, 540 k-points, bands at 238 k-points, spin-polarised): 32 s on 16 vCPUs (AMD EPYC).", "Together these used 10 vCPU-hours and 9 s of an H100."]}}